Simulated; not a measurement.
{"formula": "La2Cu2O5", "space_group": "Pbam", "property": "band gap", "method": {"name": "HSE06, without phonons or spin–orbit coupling", "program": "dft", "known_error": "In our tests on nine magnetic oxides of copper, HSE06's gap was always wider than the measured one, by 1.4 eV on average."}, "notes": ["Whether the gap is direct is judged in the zone of the magnetic cell, which is twice as large as the crystal's primitive cell and folds its bands.", "Excitations within a partly filled d shell can absorb light far below this gap.", "The remaining notes are on the crystal's structure and ground state.", "r²SCAN can choose the wrong magnetic order, or give one to a crystal that really has none."], "structure": {"cell": {"a": 5.472, "b": 10.504, "c": 3.883}, "sites": [["La", "4g", 0.193, 0.1382, 0], ["Cu", "4h", 0.2056, 0.3945, 0.5], ["O", "2b", 0, 0, 0.5], ["O", "4g", 0.2135, 0.3964, 0], ["O", "4h", 0.0768, 0.7113, 0.5]], "relaxed_in": "r²SCAN", "starting_structure": "a measured one from the Crystallography Open Database"}, "values": {"band_gap_eV": 3.08, "gap_type": "indirect", "least_direct_gap_eV": 3.27, "sizes_of_the_largest_moments_within_atomic_spheres_μB": {"Cu": 0.68}}, "ground_state": {"method": "r²SCAN", "program": "dft", "energy_above_hull_meV_per_atom": 13, "band_gap_eV": 0.87, "magnetic_order": "antiferromagnetic"}, "run_times": {"this_property": ["HSE06 single point with band energies (36 atoms, 16 k-points, bands at 6 k-points, spin-polarised): 6.0 min on 32 vCPUs (AMD EPYC)."]}}